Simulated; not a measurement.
{"series": "Adatoms on Co(0001) with Mn in a quarter of its top layer", "what_changes": "the adatom", "about": "These values are gathered from the members' own records, and the series may have further members that aren't given here. A pair of members is compared in the methods that have both. The methods disagree on it if two put it in opposite orders, each by more than any stated margin, and it's otherwise too close to tell if one is within that margin. Signs are counted likewise. A percentage is null where the mean size is within the margin. Agreement between methods doesn't show that they're right.", "quantities": [{"quantity": "barrier for hopping, in the easiest direction, in eV", "methods_and_checks": ["Plane-wave PAW in the DFT code. Sites and paths were searched on a learned potential that was corrected to each member's first method, and were converged in every semilocal one, while any hybrid's values are single points. A barrier for hopping is the highest saddle on the lowest route that was found from the adatom's lowest site to a copy of it, less that site's energy. On flat faces, mostly of metals, r²SCAN+rVV10's barriers have a median error of 26% against 87 measurements, which misses our mark of 20%. No strained, capped, alloyed or partly covered metal was among them."], "members": [{"member": "Cu", "note": "Its own record lists a doubt.", "RPBE": 0.336, "r²SCAN+rVV10": 0.516}, {"member": "Mo", "note": "Its own record lists a doubt.", "RPBE": 0.546, "r²SCAN+rVV10": 0.636}, {"member": "Ru", "note": "Its own record lists a doubt.", "r²SCAN+rVV10": 1.173}]}, {"quantity": "adsorption energy, in eV", "methods_and_checks": ["Plane-wave PAW in the DFT code. Sites and paths were searched on a learned potential that was corrected to each member's first method, and were converged in every semilocal one, while any hybrid's values are single points. An adsorption energy is from the clean slab and the free atom, and is negative where the atom binds. Against 26 measured adsorption energies of metal atoms, nearly all on metals, r²SCAN+rVV10's median error is 26% (0.53 eV; always guessing the measured median gives 15%), and it binds too strongly in 21. That misses our mark of 10%."], "members": [{"member": "Cu", "note": "Its own record lists a doubt.", "RPBE": -2.767, "r²SCAN+rVV10": -3.74}, {"member": "Mo", "note": "Its own record lists a doubt.", "RPBE": -4.084, "r²SCAN+rVV10": -3.906}, {"member": "Ru", "note": "Its own record lists a doubt.", "RPBE": -4.701, "r²SCAN+rVV10": -5.632}], "agreement": {"margin": 0.02, "r²SCAN+rVV10 against RPBE": {"on_each_member's_sign": {"agree": 3, "disagree": 0}, "on_each_pair's_order": {"agree": 3, "disagree": 0}, "mean_difference": -0.575, "mean_absolute_difference_as_percent_of_the_mean_size": 18.0, "mean_absolute_difference_in_changes_between_members_as_percent_of_their_mean_size": 59.5}}}]}